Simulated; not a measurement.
{"material": "Two layers of MoS₂, parallel, at +2% biaxial strain", "series": ["Two layers of MoS₂, parallel: the biaxial strain changes"], "method": "Plane-wave PAW DFT in VASP, with static nuclei and a dipole correction, for a free-standing stack. It's relaxed in r²SCAN+rVV10 at 380 eV and 12×12 k-points, and again in each of rev-vdW-DF2, optB86b-vdW and LDA, on that method's own lattice. The lattice is the lone layer's, with the stated strain (positive is tensile). HSE06-D3(BJ) gives single points on the r²SCAN+rVV10 structures, at 350 eV and 9×9 k-points. The RPA is a single point on PBEsol's orbitals at the r²SCAN+rVV10 structures, at 350 eV and 6×6 k-points in a cell 21 Å high, extrapolated from a response of up to 150 eV, without its long-wave term. Levels are generalised Kohn–Sham ones, on the mesh and the lines of symmetry, or for HSE06 on its mesh and at the main method's edges and valleys. Spin–orbit coupling is left out unless it's named, and starts with spin were tried in r²SCAN+rVV10. Each layer's type of structure is assumed, and it may never have been made in that form. The whole upper layer is shifted along the cell's long diagonal, and at each shift only its mean place in the plane is held. Each stacking keeps its symmetry, which in the hollows is threefold. Barriers and stresses are read from a Fourier series through those energies and slopes. Real bilayers switch by moving their walls, so the barrier gives no coercive field. The FFT grids are set by hand, so that compared runs share them, and VASP warns wherever one is under its accurate size.", "definitions": "In the eclipsed stacking the facing anions lie over each other, and the hollow ones are a third and two thirds of the cell's long diagonal from it. A stacking's letters are its planes' sites from the bottom, with capitals for the anions and a space between layers. Two layers are parallel if the sites run the same way from the first plane of each to its second. The binding energy is against the layers alone on the same lattice, per area of one interface, and a spacing is between the facing planes of atoms. The potential's step is the electrostatic potential in the vacuum above less that below, and so is positive where the dipole points up. An electron's vacuum level is that much higher below than above. The polarisation is the dipole per area, which is ε₀ times the step. The moved electrons are those that cross the middle of a gap as the layers are put together.", "known_errors": ["Against measurements, r²SCAN+rVV10's mean absolute error, as a share of their mean, is 16% for the steps of BN's and four dichalcogenides' parallel stacks of 2 to 6 layers (chiefly Wang et al., arXiv:2108.07659, and Cao et al., arXiv:2407.20303; 14 values, mostly too low; 18% in changes between like cases, with 13 of 16 the right way; mark met); 2.8% for a BN bilayer's steps up to 1.7 GPa (arXiv:2609.30491; 5 values, mostly too high; 13% in changes between like cases, with 10 of 10 the right way; mark met); 6% for the splittings at K between the layers of WSe₂ (2 values; 36% in changes between like cases, with 1 of 1 the right way; mark met); 7% for bilayers' shear modes (10 values, mostly too low; 29% in changes between like cases, with 4 of 4 the right way; mark met); 6% for their breathing modes (7 values, mostly too low; 48% in changes between like cases, with 5 of 5 the right way; mark met); 51% for a shear wall's width in WS₂ (Weston et al., arXiv:1911.12664, who don't define it; 1 value, too high; mark missed); 0.3% for hexagonal layers' lattice constants, against their bulk crystals' (11 values, mostly too high; 2.2% in changes between like cases, with 53 of 53 the right way; mark met); 1.6% for the distances between layers' middles, against their bulk crystals' (13 values, mostly too high; 3.4% in changes between like cases, with 67 of 67 the right way; mark met). The marks are our own, and were set beforehand.", "Barriers and binding energies weren't checked against measurements. In an early sample of these bilayers, the bridge's energy differs from the RPA's by 6% (40 cases, and 30% at worst) in r²SCAN+rVV10, and by 77% (40 cases, mostly above, and 124% at worst) in HSE06-D3(BJ). Neither the RPA nor HSE06-D3(BJ) has its own spacings, on which that energy depends steeply.", "The LDA has no long-range dispersion. Its binding energies in an early sample of bilayers differ from r²SCAN+rVV10's by 34% (144 cases, mostly below, and 50% at worst).", "In an early sample, Quantum ESPRESSO differs from VASP by 7% (47 cases, mostly below, and at worst −9.9 against +1.9 mV) in the step, and 11% (56 cases, mostly below, and 18% at worst) in the bridge's energy. Each such percentage is the sum of the differences' sizes over the sum of the values'. A later case can differ by more than the sample's worst.", "A Janus layer's own step differs between the codes through Quantum ESPRESSO's potentials, which were made for PBE. In one MoSSe layer its step is 11% under VASP's with PseudoDojo's and 5% over with SG15's, while harder potentials move VASP's by under 2%.", "Band edges and gaps weren't checked against measurements. These methods' gaps, HSE06's included, are usually under a free layer's quasiparticle gap."], "layers_from_the_bottom": [{"layer": "MoS₂", "structure": "trigonal prismatic (H)", "r²SCAN+rVV10": {"own_lattice_constant_A": 3.171, "strain_percent": 2.0, "size_of_its_own_step_V": 0.0}}], "symmetry": "The two hollow stackings are each other's mirror images, with the same energy and opposite dipoles. So only the first is listed, and the bridge and the eclipsed stacking have no vertical dipole.", "lattice_constant_A": {"r²SCAN+rVV10": 3.235, "rev-vdW-DF2": 3.226, "optB86b-vdW": 3.224, "LDA": 3.183}, "binding_energy_in_the_lower_hollow_meV_per_A2": {"r²SCAN+rVV10": 21.02, "LDA": 13.2}, "stackings": {"first hollow": {"sites": "AbA BcB", "spacing_A": {"r²SCAN+rVV10": 3.079, "rev-vdW-DF2": 2.988, "optB86b-vdW": 3.006, "LDA": 2.851}, "potential's_step_mV": {"r²SCAN+rVV10": -60.2, "rev-vdW-DF2": -69.3, "optB86b-vdW": -66.0, "LDA": -93.6, "HSE06-D3(BJ)": -55.5}, "upward_force_left_on_the_upper_layer_eV_per_A_per_cell": {"HSE06-D3(BJ)": -0.118}, "electrons_moved_up_1e12_per_cm2": {"r²SCAN+rVV10": [1.93]}, "rise_of_the_mean_potential_at_the_atoms_between_the_layers_mV": {"r²SCAN+rVV10": -59.3, "rev-vdW-DF2": -68.0, "rev-vdW-DF2 with spin–orbit coupling": -67.9, "optB86b-vdW": -64.5, "LDA": -91.5, "HSE06": -54.7}, "shear_mode_of_rigid_layers_per_cm": {"r²SCAN+rVV10": 21.6, "rev-vdW-DF2": 23.2, "optB86b-vdW": 22.6, "LDA": 26.5}, "breathing_mode_of_rigid_layers_per_cm": {"r²SCAN+rVV10": 36.5, "rev-vdW-DF2": 37.8, "optB86b-vdW": 37.0, "LDA": 39.2}, "gap_eV": {"r²SCAN+rVV10": 0.843, "rev-vdW-DF2": 0.823, "rev-vdW-DF2 with spin–orbit coupling": 0.817, "optB86b-vdW": 0.849, "LDA": 0.783, "HSE06": 1.223}, "valence_and_conduction_edges_against_the_vacuum_above_eV": {"r²SCAN+rVV10": [-5.615, -4.772], "rev-vdW-DF2": [-5.617, -4.794], "rev-vdW-DF2 with spin–orbit coupling": [-5.615, -4.798], "optB86b-vdW": [-5.586, -4.737], "LDA": [-5.51, -4.727], "HSE06": [-5.858, -4.636]}, "their_places": {"r²SCAN+rVV10": ["Γ, with 46% and 54% on the layers from the bottom", "K, with 100% and 0% on the layers from the bottom"], "rev-vdW-DF2 with spin–orbit coupling": ["Γ, with 46% and 54% on the layers from the bottom", "K, with 100% and 0% on the layers from the bottom"], "HSE06": ["Γ, with 46% and 54% on the layers from the bottom", "K, with 100% and 0% on the layers from the bottom"]}, "splitting_of_the_top_two_filled_levels_at_K_meV": {"r²SCAN+rVV10": 64.0, "rev-vdW-DF2": 75.0, "rev-vdW-DF2 with spin–orbit coupling": 75.0, "optB86b-vdW": 71.0, "LDA": 104.0, "HSE06": 60.0}}, "bridge": {"sites": "midway between the hollows", "energy_over_the_first_hollow_meV_per_cell": {"r²SCAN+rVV10": 15.7, "LDA": 21.31, "HSE06-D3(BJ)": 25.8, "RPA@PBEsol": 12.12}, "spacing_A": {"r²SCAN+rVV10": 3.189, "LDA": 3.002}, "upward_force_left_on_the_upper_layer_eV_per_A_per_cell": {"HSE06-D3(BJ)": -0.108}}, "eclipsed": {"sites": "AbA AbA", "energy_over_the_first_hollow_meV_per_cell": {"r²SCAN+rVV10": 73.22, "optB86b-vdW": 74.57, "LDA": 76.45, "HSE06-D3(BJ)": 121.03}, "spacing_A": {"r²SCAN+rVV10": 3.711, "rev-vdW-DF2": 3.635, "optB86b-vdW": 3.64, "LDA": 3.649}, "upward_force_left_on_the_upper_layer_eV_per_A_per_cell": {"HSE06-D3(BJ)": -0.086}}}, "sliding_between_the_hollows": {"change_in_the_step_from_the_first_to_the_second_mV": {"r²SCAN+rVV10": 120.5, "rev-vdW-DF2": 138.7, "optB86b-vdW": 132.0, "LDA": 187.3, "HSE06-D3(BJ)": 111.0}, "half_the_change_in_polarisation_pC_per_m": {"r²SCAN+rVV10": 0.533, "rev-vdW-DF2": 0.614, "optB86b-vdW": 0.584, "LDA": 0.829, "HSE06-D3(BJ)": 0.491}, "methods_agree_on_that_change's_sign": "yes", "barrier_from_the_lower_hollow_meV_per_cell": {"r²SCAN+rVV10": 15.7, "LDA": 21.31}, "barrier_from_the_lower_hollow_meV_per_A2": {"r²SCAN+rVV10": 1.732, "LDA": 2.429}, "largest_shear_stress_out_of_the_lower_hollow_MPa": {"r²SCAN+rVV10": 468.0, "optB86b-vdW": 507.0, "LDA": 679.0}}, "lone_wall_between_opposite_domains": {"model": "These are worked out from each method's sliding curve and the layer's stiffness, by the continuum Frenkel–Kontorova model of two flat sheets that share the strain, and not from a cell with a wall in it. A shear wall runs along the slip, and a tensile one across it. The width is the slip over its steepest gradient.", "layer's_C11_and_C12_N_per_m": {"r²SCAN+rVV10": [125.4, 31.9], "rev-vdW-DF2": [119.1, 28.6], "optB86b-vdW": [120.0, 28.8], "LDA": [126.7, 30.1]}, "shear_wall's_energy_eV_per_nm": {"r²SCAN+rVV10": 0.886, "rev-vdW-DF2": 0.926, "optB86b-vdW": 0.907, "LDA": 1.063}, "shear_wall's_width_nm": {"r²SCAN+rVV10": 3.83, "rev-vdW-DF2": 3.55, "optB86b-vdW": 3.64, "LDA": 3.24}, "tensile_wall's_energy_eV_per_nm": {"r²SCAN+rVV10": 1.452, "rev-vdW-DF2": 1.502, "optB86b-vdW": 1.472, "LDA": 1.721}, "tensile_wall's_width_nm": {"r²SCAN+rVV10": 6.28, "rev-vdW-DF2": 5.76, "optB86b-vdW": 5.91, "LDA": 5.24}}, "r²SCAN+rVV10_along_the_long_diagonal": {"shift_from_the_eclipsed_stacking_A": [0.0, 0.934, 1.868, 2.334, 2.801], "energy_meV_per_cell": [73.22, 46.78, 0.0, 8.95, 15.7], "spacing_A": [3.711, 3.449, 3.079, 3.139, 3.189], "potential's_step_mV": [0.0, -9.6, -60.2, -38.9, 0.0]}, "r²SCAN+rVV10_structure_in_the_first_hollow": {"cell_A": [[2.8013, -1.6173, 0.0], [2.8013, 1.6173, 0.0], [0.0, 0.0, 24.0]], "fractional_positions": {"S": "0.0000 0.0000 0.3076; 0.0000 0.0000 0.4359; 0.3333 0.3333 0.5642; 0.3333 0.3333 0.6924", "Mo": "0.3333 0.3333 0.3717; 0.6667 0.6667 0.6282"}}, "run_times": ["r²SCAN+rVV10 relaxation in VASP, 8 runs (3 to 6 atoms): 42 to 230 s each on 8 vCPUs (AMD EPYC, Intel Xeon).", "r²SCAN+rVV10 relaxation in VASP, 4 runs (6 atoms): 150 to 251 s each on 16 vCPUs (AMD EPYC, Intel Xeon).", "r²SCAN+rVV10 single point and bands in VASP (6 atoms): 115 s on 16 vCPUs (AMD EPYC).", "r²SCAN+rVV10 single points in VASP, 2 runs (6 atoms): 82 to 674 s each on 8 vCPUs (AMD EPYC).", "rev-vdW-DF2 relaxation in VASP, 10 runs (3 to 6 atoms): 24 to 285 s each on 8 vCPUs (AMD EPYC, Intel Xeon).", "rev-vdW-DF2 single point and bands in VASP (6 atoms): 61 s on 8 vCPUs (Intel Xeon).", "rev-vdW-DF2 single point and bands with spin–orbit coupling in VASP (6 atoms): 337 s on 16 vCPUs (AMD EPYC).", "rev-vdW-DF2 single points in VASP (6 atoms): 224 s on 8 vCPUs (AMD EPYC).", "optB86b-vdW relaxation in VASP, 10 runs (3 to 6 atoms): 30 to 218 s each on 8 vCPUs (AMD EPYC).", "optB86b-vdW single point and bands in VASP (6 atoms): 89 s on 8 vCPUs (AMD EPYC).", "optB86b-vdW single points in VASP (6 atoms): 221 s on 8 vCPUs (AMD EPYC).", "LDA relaxation in VASP, 10 runs (3 to 6 atoms): 16 to 165 s each on 8 vCPUs (AMD EPYC, Intel Xeon).", "LDA single point and bands in VASP (6 atoms): 72 s on 8 vCPUs (AMD EPYC).", "LDA single points in VASP (6 atoms): 163 s on 8 vCPUs (AMD EPYC).", "HSE06-D3(BJ) single point in VASP, 3 runs (6 atoms): 632 to 974 s each on 32 vCPUs (AMD EPYC).", "r²SCAN+rVV10 single points with spin in VASP (6 atoms): 582 s on 8 vCPUs (AMD EPYC).", "r²SCAN+rVV10 single points of the layers, together and alone, in VASP (6 atoms): 267 s on 8 vCPUs (AMD EPYC).", "RPA single point on PBEsol's orbitals in VASP, 2 runs (6 atoms): 1,729 to 2,066 s each on 32 vCPUs (AMD EPYC, Intel Xeon)."]}